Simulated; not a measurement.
{"material": "amorphous SrTiO₃", "defect": "O vacancy", "method": "These results are calculated by density functional theory, in the hybrid HSE06 unless a key names another functional. The film is modelled by 6 periodic cells, with no surface, which were chosen from 8 for a low energy and a wide gap. First the learned potential PET-MAD-S 1.6 quenched them from the melt at about 60 K/ps, with springs to keep hot anions from pairing. r²SCAN then aged each by keeping whichever of over 100 local disturbances lowered it, and r²SCAN+rVV10 relaxed it to zero stress. Plain r²SCAN then relaxed its atoms once more. Each site is a random O atom of a cell. The film only relaxes about the defect, and isn't melted or annealed with it. The search can move the defect by a bond or more, and to another place at each charge. Our plane-wave PAW DFT code relaxed each charge at fixed volume and spin, first in r²SCAN (500 eV) from distorted starts and from the neighbouring charges' structures, and then in HSE06 (450 eV) from the best of those, at Γ. Spin–orbit coupling and zero-point motion are left out. Charged cells have Kumagai and Oba's correction, and vertical levels that of Gake et al., both in our own code, with the film's dielectric constants from perturbation theory in r²SCAN, at Γ in one to three of its cells. A carrier that is trapped away from the defect gets a point charge of its own, even in a neutral cell. Where such a neutral has one pair and no spin, the defect's point charge is shifted by the dipole of the ions' moves. With a distant carrier the correction is rough, and can be off by more than the error stated below.", "known_error": "In our tests, mostly on vacancies, H and main-group guests in oxides and nitrides, a site's thermodynamic level in HSE06 moved by 0.05 eV in VASP at the same structures (root mean square), by 0.2 in a cell four times as large, and by 0.2 with 60% more starts, which moved a mean of six sites by 0.1. Most hardly moved, and a few by 1 eV or more. Those starts moved HSE06's vertical levels by 0.4 eV, and formation energies in both HSE06 and r²SCAN by 0.2, apart from two sites in Si₃N₄. Where we compared them, HSE06's gaps of such cells lay from about 1.5 eV under measured ones (SiO₂ and AlN) to about 1 over (Nb₂O₅), so whether a level near an edge is in a real film's gap isn't settled.", "check_against_measurements": "In HSE06, eleven vertical levels in amorphous oxides were 0.9 eV from measured absorption, photoemission and detrapping energies (root mean square), which misses our bar of 0.6, though an absorption also has the attraction that these leave out. The error in a change was 1.2 eV, against 2.1 for predicting none. HSE06's thermodynamic levels in two silicate glasses failed against redox potentials in melts: under 80% of pairs were in order, and changes were worse than predicting none. A melt compensates each charge and these cells don't, and the errors follow the defect's charge, by about 1 eV for each unit.", "definitions": "A level is the Fermi level at which two relaxed charges are equal in energy, whatever barrier lies between them. A vertical level keeps the atoms of its first charge, and has no attraction between electron and hole. Each method's edges are its own highest filled and lowest empty levels of the same cell with nothing added. They can be tail states, and they and the film's own traps can lie on the miscoordinated atoms that a fast quench leaves. U is the level at which a charge gains an electron less that at which it loses one. It is given only at sites where every carrier is on or beside the defect, so its mean needn't be the difference of the mean levels. A carrier counts as spread if under about half of it lies in a sphere of 15 atoms' volume. So small a cell can't hold a shallow, hydrogen-like state. A state with no unpaired electron is spin-restricted. Each method has its own state of each charge, which is the lowest that it found before any correction, except that one with a spread carrier has to be 0.7 eV lower to count, and one with a carrier trapped elsewhere 0.5 eV. Charges that weren't tried can be lower, as the film itself can trap further carriers. A bond is any contact within 0.45 Å of the covalent radii's sum that no third atom bridges at over 80°. But two cations, or two anions, that have two N or O neighbours in common count as bonded only if they share a filled orbital near the gap. Formation energies have the Fermi level at the method's own valence edge, and exchange atoms with O₂ molecules. They leave out what the glass itself gained, where undoing the defect shows a gain. That as first relaxed is of the vacancy where it was made, with no search. An atom's spin or share is that in its Voronoi cell. Where a state lists contacts between the film's cations, two that have an N or O neighbour in common appear only if they share a filled orbital near the gap. A real bond can be missing from that list.", "charges_tried": ["+2", "+1", "0", "−1", "−2"], "site": "5 of 6", "place_angstrom": [6.29, 0.63, 0.4], "bonds_of_the_O_that_was_there_in_r2scan": "Ti at 1.84, Sr at 2.45, Sr at 2.47, Sr at 2.54 Å", "the_host_cells_atoms_by_number_of_bonds_in_r2scan": {"O": {"3": 14, "4": 40, "5": 9}, "Sr": {"4": 1, "6": 6, "7": 7, "8": 6, "9": 1}, "Ti": {"4": 6, "5": 13, "6": 2}}, "structure_before_relaxing_made_from_the_r2scan_host": {"lattice_angstrom": [[11.443, -0.013, 0.258], [-0.013, 11.755, 0.072], [0.257, 0.072, 11.609]], "positions_angstrom": {"O1": [4.34, 10.7, 6.06], "O2": [10.45, 4.38, 7.24], "O3": [7.35, 6.31, 5.52], "O4": [7.65, 3.07, 11.07], "O5": [8.43, 11.63, 3.08], "O6": [7.94, 4.73, 8.48], "O7": [0.7, 8.06, 2.17], "O8": [5.87, 0.9, 9.44], "O9": [1.6, 5.86, 6.23], "O10": [5.64, 9.7, 1.68], "O11": [1.73, 10.76, 7.33], "O12": [8.86, 8.79, 3.14], "O13": [4.1, 3.38, 1.82], "O14": [6.1, 6.74, 1.42], "O15": [4.25, 10.27, 8.9], "O16": [2.01, 8.02, 4.52], "O17": [1.62, 9.99, 0.01], "O18": [11.07, 3.3, 2.22], "O19": [4.12, 8.38, 11.64], "O20": [3.61, 1.68, 7.8], "O21": [8.29, 1.1, 8.62], "O22": [1.92, 2.21, 3.44], "O23": [10.92, 5.05, 10.88], "O24": [8.32, 4.06, 1.99], "O25": [9.1, 7.48, 9.55], "O26": [6.93, 8.7, 7.88], "O27": [6.78, 1.25, 5.83], "O28": [1.42, 7.29, 11.26], "O29": [10.83, 2.08, 9.35], "O30": [1.5, 4.2, 8.92], "O31": [3.28, 1.31, 10.6], "O32": [2.77, 9.96, 2.52], "O33": [6.41, 3.87, 4.33], "O34": [11.38, 11.18, 10.35], "O35": [10.83, 11.77, 7.63], "O36": [3.12, 6.99, 1.96], "O37": [9.72, 2.62, 4.62], "O38": [10.05, 9.52, 0.48], "O39": [3.29, 8.16, 7.22], "O40": [9.75, 6.94, 1.4], "O41": [9.05, 0.6, 10.99], "O42": [6.82, 9.38, 10.59], "O43": [9.16, 10.25, 9.05], "O44": [3.76, 3.14, 5.32], "O45": [4.75, 3.79, 9.49], "O46": [4.45, 5.95, 5.08], "O47": [1.23, 6.91, 8.7], "O48": [-0.01, 8.61, 6.85], "O49": [5.95, 3.65, 6.85], "O50": [1.03, 10.86, 4.77], "O51": [1.07, 2.55, 6.78], "O52": [9.89, 10.51, 5.44], "O53": [0.07, 0.87, 0.72], "O54": [2.14, 4.75, 11.5], "O55": [11.34, 10.33, 2.57], "O56": [6.95, 10.01, 5.02], "O57": [4.85, 1.55, 3.76], "O58": [4.7, 8.03, 3.62], "O59": [6.16, 5.99, 10.2], "O60": [2.41, 4.99, 3.53], "O61": [5.42, 6.05, 7.55], "O62": [10.15, 5.37, 3.9], "Sr63": [5.04, 10.84, 3.7], "Sr64": [5.62, 8.16, 5.9], "Sr65": [10.92, 0.76, 3.5], "Sr66": [7.92, 6.43, 3.09], "Sr67": [4.25, 5.22, 0.27], "Sr68": [1.53, 0.77, 8.87], "Sr69": [3.31, 4.34, 7.3], "Sr70": [9.17, 6.46, 7.28], "Sr71": [0.46, 4.13, 4.95], "Sr72": [6.42, 2.5, 1.97], "Sr73": [8.48, 2.77, 6.85], "Sr74": [2.6, 0.95, 5.59], "Sr75": [4.97, 7.93, 9.34], "Sr76": [6.53, 11.28, 7.51], "Sr77": [7.78, 10.48, 0.9], "Sr78": [8.44, 5.74, 11.17], "Sr79": [11.22, 8.72, 9.87], "Sr80": [4.69, 10.92, 11.26], "Sr81": [1.95, 2.4, 0.84], "Sr82": [0.48, 5.67, 1.74], "Sr83": [10.16, 2.73, 11.69], "Ti84": [7.4, 1.41, 10.54], "Ti85": [1.54, 7.42, 6.98], "Ti86": [4.41, 1.97, 9.35], "Ti87": [3.33, 3.31, 3.5], "Ti88": [9.64, 3.79, 3.23], "Ti89": [9.81, 0.26, 9.21], "Ti90": [7.98, 8.91, 9.33], "Ti91": [11.54, 3.4, 8.27], "Ti92": [1.34, 9.54, 3.39], "Ti93": [11.37, 10.42, 6.56], "Ti94": [3.36, 10.01, 7.39], "Ti95": [6.2, 4.89, 8.77], "Ti96": [5.63, 2.43, 5.22], "Ti97": [8.51, 10.29, 4.24], "Ti98": [2.12, 8.31, 0.69], "Ti99": [4.94, 8.05, 1.75], "Ti100": [3.2, 6.8, 3.87], "Ti101": [0.03, 10.91, 0.3], "Ti102": [1.11, 5.52, 10.19], "Ti103": [10.31, 8.51, 1.99], "Ti104": [5.98, 5.17, 5.72]}}, "gap_in_hse06_ev": 4.97, "gap_in_r2scan_ev": 3.64, "levels": [{"charges": "+2/+1", "above_valence_edge_in_hse06_ev": 4.12, "below_conduction_edge_in_hse06_ev": 0.84, "above_valence_edge_in_r2scan_ev": 3.34}, {"charges": "+1/0", "above_valence_edge_in_hse06_ev": null, "below_conduction_edge_in_hse06_ev": null, "notes_on_hse06": ["Here there is no value, as our model of point charges can't reliably place the carriers of charge 0."]}, {"charges": "0/−1", "above_valence_edge_in_hse06_ev": null, "below_conduction_edge_in_hse06_ev": null, "notes_on_hse06": ["Here there is no value, as our model of point charges can't reliably place the carriers of charge 0 and −1."]}, {"charges": "−1/−2", "above_valence_edge_in_hse06_ev": null, "below_conduction_edge_in_hse06_ev": null, "above_valence_edge_in_r2scan_ev": 3.44, "notes_on_hse06": ["Here there is no value, as our model of point charges can't reliably place the carriers of charge −1."]}, {"charges": "+2/0", "above_valence_edge_in_hse06_ev": null, "below_conduction_edge_in_hse06_ev": null, "notes_on_hse06": ["Here there is no value, as our model of point charges can't reliably place the carriers of charge 0."]}, {"charges": "+2/−1", "above_valence_edge_in_hse06_ev": null, "below_conduction_edge_in_hse06_ev": null, "above_valence_edge_in_r2scan_ev": 3.27, "notes_on_hse06": ["Here there is no value, as our model of point charges can't reliably place the carriers of charge −1."]}], "vertical_levels": [{"from_charge": "+1", "to_charge": "+2", "above_valence_edge_in_hse06_ev": 2.61, "below_conduction_edge_in_hse06_ev": 2.36}], "neutral_formation_energy_as_first_relaxed_in_hse06_ev": 5.93, "neutral_formation_energy_as_first_relaxed_in_r2scan_ev": 5.97, "states_in_hse06": [{"charge": "+2", "unpaired_electrons": 0, "lowest_of_the_charges_tried_at_fermi_levels": "unknown, as one charge has no reliable energy", "formation_energy_in_hse06_ev": -2.44, "formation_energy_in_r2scan_ev": -0.85, "correction_included_in_hse06_ev": 0.3, "O_atoms_that_moved_over_1.2_angstrom_and_may_have_moved_the_defect": 1, "unpaired_electrons_tried_in_either_method": [0], "starts": {"HSE06": 1, "r²SCAN": 16}, "largest_force_ev_per_angstrom": 0.04, "relaxed_positions_of_atoms_that_moved_over_0.15_angstrom": {"O2": [10.46, 4.24, 7.17], "O3": [7.34, 6.62, 5.52], "O4": [7.58, 3.53, 9.91], "O5": [8.3, 11.55, 2.92], "O6": [7.62, 4.96, 7.51], "O8": [5.85, 0.92, 9.87], "O10": [5.59, 9.91, 1.47], "O13": [4.0, 3.23, 1.75], "O16": [2.2, 7.99, 4.48], "O18": [11.16, 3.42, 2.18], "O20": [3.63, 1.54, 7.92], "O21": [8.29, 1.15, 8.39], "O25": [9.31, 7.61, 9.11], "O26": [6.75, 8.93, 7.92], "O27": [6.7, 1.32, 5.66], "O33": [6.55, 3.94, 4.81], "O34": [11.15, 11.25, 10.44], "O35": [10.66, 11.43, 7.77], "O37": [9.47, 2.44, 4.29], "O41": [8.57, 1.07, 11.14], "O42": [7.19, 8.57, 10.71], "O43": [8.71, 10.52, 9.55], "O44": [3.63, 3.19, 5.39], "O45": [4.67, 3.78, 9.64], "O46": [4.61, 6.07, 5.12], "O48": [0.01, 8.54, 6.58], "O49": [5.68, 3.4, 7.21], "O51": [0.98, 2.36, 6.79], "O52": [9.93, 10.63, 5.34], "O57": [4.79, 1.67, 3.86], "O58": [4.85, 8.12, 3.5], "O59": [6.26, 5.88, 10.17], "O60": [2.62, 5.0, 3.49], "O61": [5.29, 5.93, 7.7], "O62": [10.16, 5.31, 4.11], "Sr67": [4.34, 5.11, 0.34], "Sr70": [9.45, 6.46, 6.89], "Sr71": [0.71, 4.1, 4.93], "Sr72": [7.19, 1.98, 3.12], "Sr73": [8.5, 2.8, 6.57], "Sr76": [6.44, 11.35, 7.4], "Sr77": [7.77, 10.44, 0.53], "Sr78": [8.44, 6.34, 11.2], "Sr80": [4.24, 10.92, 11.33], "Sr82": [0.67, 5.7, 1.77], "Sr83": [10.12, 2.92, 11.68], "Ti84": [7.5, 1.75, 9.9], "Ti87": [3.45, 3.09, 3.44], "Ti92": [1.46, 9.4, 3.4], "Ti93": [11.4, 10.31, 6.45], "Ti95": [6.28, 4.69, 8.88], "Ti96": [5.48, 2.62, 5.56], "Ti100": [3.42, 6.69, 3.88], "Ti101": [-0.02, 10.87, 0.45], "Ti104": [6.28, 5.34, 6.15]}}, {"charge": "+1", "unpaired_electrons": 1, "carriers": "on or beside the defect", "lowest_of_the_charges_tried_at_fermi_levels": "unknown, as one charge has no reliable energy", "formation_energy_in_hse06_ev": 1.68, "formation_energy_in_r2scan_ev": 2.49, "correction_included_in_hse06_ev": 0.06, "O_atoms_that_moved_over_1.2_angstrom_and_may_have_moved_the_defect": 2, "atoms_with_most_spin": [{"atom": "Ti84", "spin": 0.66, "from_where_the_vacancy_was_made_angstrom": 2.4, "bonds": "O at 1.83, O at 1.85, O at 1.94, O at 1.95 Å"}, {"atom": "Ti89", "spin": 0.12, "from_where_the_vacancy_was_made_angstrom": 4.4, "bonds": "O at 1.78, O at 1.87, O at 1.90, O at 1.96, O at 2.02 Å"}], "other_minima": [{"uncorrected_energy_over_this_in_hse06_ev": -0.47, "unpaired_electrons": 1, "carriers": "some trapped elsewhere in the film"}, {"uncorrected_energy_over_this_in_hse06_ev": -0.41, "unpaired_electrons": 1, "carriers": "some trapped elsewhere in the film"}], "unpaired_electrons_tried_in_either_method": [1], "starts": {"HSE06": 3, "r²SCAN": 32}, "largest_force_ev_per_angstrom": 0.043, "relaxed_positions_of_atoms_that_moved_over_0.15_angstrom": {"O3": [7.36, 6.59, 5.54], "O4": [7.65, 3.59, 9.89], "O5": [7.95, 11.48, 3.05], "O6": [7.64, 4.94, 7.52], "O8": [5.83, 0.81, 9.75], "O10": [5.54, 9.95, 1.53], "O12": [8.93, 8.76, 3.33], "O15": [4.09, 10.26, 8.97], "O16": [2.18, 7.97, 4.47], "O17": [1.48, 9.98, -0.11], "O18": [11.09, 3.4, 2.09], "O20": [3.6, 1.55, 7.92], "O21": [8.3, 1.18, 8.36], "O25": [9.31, 7.72, 9.2], "O26": [6.75, 8.93, 8.03], "O27": [6.62, 1.22, 5.74], "O32": [2.73, 9.77, 2.27], "O33": [6.65, 3.94, 4.72], "O34": [11.08, 11.3, 10.44], "O35": [10.62, 11.33, 7.73], "O37": [9.8, 2.52, 4.44], "O41": [7.91, 1.41, 11.79], "O42": [7.15, 8.6, 10.79], "O43": [8.56, 10.69, 9.7], "O46": [4.59, 6.02, 5.1], "O48": [0.03, 8.54, 6.51], "O49": [5.7, 3.47, 7.06], "O50": [1.2, 10.74, 4.7], "O51": [0.98, 2.36, 6.78], "O52": [10.05, 10.75, 5.25], "O56": [7.11, 10.01, 5.24], "O57": [4.83, 1.7, 3.77], "O58": [4.83, 8.13, 3.56], "O60": [2.59, 4.97, 3.45], "O61": [5.31, 5.94, 7.68], "Sr63": [5.42, 11.03, 3.81], "Sr65": [11.17, 0.76, 3.51], "Sr70": [9.39, 6.5, 7.01], "Sr71": [0.62, 4.08, 4.91], "Sr72": [6.58, 2.39, 2.15], "Sr73": [8.5, 2.76, 6.52], "Sr76": [6.41, 11.38, 7.56], "Sr77": [7.71, 10.59, 0.65], "Sr78": [8.41, 6.38, 11.24], "Sr79": [11.39, 8.78, 9.96], "Sr80": [4.24, 10.9, 11.34], "Sr83": [10.03, 2.9, 11.67], "Ti84": [7.49, 1.77, 10.03], "Ti87": [3.43, 3.19, 3.44], "Ti92": [1.46, 9.39, 3.36], "Ti93": [11.45, 10.32, 6.4], "Ti95": [6.33, 4.65, 8.91], "Ti96": [5.58, 2.59, 5.4], "Ti100": [3.41, 6.7, 3.89], "Ti104": [6.29, 5.28, 6.16]}}, {"charge": "0", "unpaired_electrons": 2, "carriers": "bound, but perhaps away from the defect", "lowest_of_the_charges_tried_at_fermi_levels": "unknown, as one charge has no reliable energy", "O_atoms_that_moved_over_1.2_angstrom_and_may_have_moved_the_defect": 4, "atoms_with_most_spin": [{"atom": "Ti93", "spin": 0.87, "from_where_the_vacancy_was_made_angstrom": 7.6, "bonds": "O at 1.91, O at 1.96, O at 2.02, O at 2.02, O at 2.31 Å"}, {"atom": "Ti89", "spin": 0.46, "from_where_the_vacancy_was_made_angstrom": 4.4, "bonds": "O at 1.88, O at 1.91, O at 1.94, O at 1.95, O at 2.04 Å"}, {"atom": "Ti84", "spin": 0.35, "from_where_the_vacancy_was_made_angstrom": 2.4, "bonds": "O at 1.81, O at 1.85, O at 1.89, O at 1.93, O at 2.40 Å"}], "other_minima": [{"uncorrected_energy_over_this_in_hse06_ev": -0.46, "unpaired_electrons": 2, "carriers": "some trapped elsewhere in the film"}, {"uncorrected_energy_over_this_in_hse06_ev": 0.42, "unpaired_electrons": 0}, {"uncorrected_energy_over_this_in_hse06_ev": 0.52, "unpaired_electrons": 0}], "unpaired_electrons_tried_in_either_method": [0, 2], "starts": {"HSE06": 5, "r²SCAN": 44}, "largest_force_ev_per_angstrom": 0.02, "relaxed_positions_of_atoms_that_moved_over_0.15_angstrom": {"O1": [4.18, 10.7, 6.12], "O3": [7.37, 6.62, 5.55], "O4": [7.48, 3.25, 9.71], "O5": [7.74, 11.65, 3.03], "O6": [7.67, 4.94, 7.52], "O8": [5.85, 0.79, 9.72], "O9": [1.67, 5.71, 6.18], "O10": [5.52, 9.92, 1.5], "O11": [1.54, 10.64, 7.57], "O12": [8.84, 8.97, 3.19], "O13": [4.2, 3.26, 1.76], "O14": [6.14, 6.89, 1.39], "O16": [2.22, 7.9, 4.49], "O18": [11.11, 3.4, 2.09], "O20": [3.6, 1.58, 7.96], "O21": [8.37, 1.07, 8.21], "O25": [9.41, 7.81, 9.23], "O26": [6.93, 8.99, 8.0], "O27": [6.61, 1.26, 5.76], "O29": [10.7, 1.94, 9.32], "O30": [1.36, 4.03, 8.93], "O33": [6.64, 3.94, 4.74], "O34": [11.16, 11.24, 10.4], "O35": [10.05, 10.46, 7.97], "O37": [9.82, 2.51, 4.44], "O40": [9.72, 7.0, 1.59], "O41": [8.05, 1.36, 11.73], "O42": [7.26, 8.63, 10.7], "O43": [8.33, 10.94, 9.97], "O46": [4.62, 6.0, 5.12], "O47": [1.31, 6.8, 8.65], "O48": [0.09, 8.3, 6.59], "O49": [5.67, 3.49, 7.07], "O50": [1.09, 10.66, 4.75], "O51": [0.9, 2.27, 6.77], "O52": [9.85, 10.97, 5.2], "O56": [6.95, 10.06, 5.18], "O58": [4.86, 8.09, 3.56], "O59": [6.43, 5.78, 10.2], "O60": [2.62, 4.93, 3.45], "O61": [5.35, 5.96, 7.7], "Sr63": [5.16, 10.93, 3.75], "Sr65": [11.19, 0.72, 3.53], "Sr68": [1.54, 0.76, 9.06], "Sr70": [9.42, 6.55, 7.05], "Sr71": [0.61, 4.05, 4.9], "Sr72": [6.67, 2.22, 2.19], "Sr73": [8.5, 2.76, 6.51], "Sr75": [5.23, 7.83, 9.39], "Sr76": [6.35, 11.36, 7.47], "Sr77": [7.73, 10.52, 0.76], "Sr78": [8.54, 6.56, 11.22], "Sr79": [11.56, 8.86, 9.65], "Sr80": [4.3, 10.87, 11.28], "Sr83": [10.05, 2.88, 11.66], "Ti84": [7.6, 1.46, 9.94], "Ti85": [1.61, 7.29, 6.88], "Ti87": [3.44, 3.13, 3.44], "Ti89": [9.8, 0.12, 9.1], "Ti90": [8.16, 9.16, 9.29], "Ti91": [11.46, 3.23, 8.22], "Ti92": [1.49, 9.38, 3.43], "Ti93": [11.18, 10.23, 6.44], "Ti94": [3.24, 9.98, 7.47], "Ti95": [6.37, 4.59, 8.89], "Ti96": [5.55, 2.6, 5.41], "Ti97": [8.37, 10.48, 4.23], "Ti100": [3.43, 6.65, 3.89], "Ti104": [6.3, 5.3, 6.17]}}, {"charge": "−1", "unpaired_electrons": 1, "carriers": "bound, but perhaps away from the defect", "lowest_of_the_charges_tried_at_fermi_levels": "unknown, as one charge has no reliable energy", "formation_energy_in_r2scan_ev": 8.95, "O_atoms_that_moved_over_1.2_angstrom_and_may_have_moved_the_defect": 4, "atoms_with_most_spin": [{"atom": "Ti98", "spin": 0.87, "from_where_the_vacancy_was_made_angstrom": 5.9, "bonds": "O at 1.84, O at 1.98, O at 2.12, O at 2.19, O at 2.25, O at 2.27 Å"}, {"atom": "Ti93", "spin": -0.85, "from_where_the_vacancy_was_made_angstrom": 7.7, "bonds": "O at 1.91, O at 1.96, O at 2.00, O at 2.01, O at 2.31 Å"}, {"atom": "Ti84", "spin": 0.52, "from_where_the_vacancy_was_made_angstrom": 2.4, "bonds": "O at 1.83, O at 1.85, O at 1.91, O at 1.95, O at 2.45 Å"}, {"atom": "Ti89", "spin": 0.27, "from_where_the_vacancy_was_made_angstrom": 4.4, "bonds": "O at 1.84, O at 1.90, O at 1.90, O at 1.92, O at 2.04 Å"}], "other_minima": [{"uncorrected_energy_over_this_in_hse06_ev": -0.12, "unpaired_electrons": 3, "carriers": "some trapped elsewhere in the film"}, {"uncorrected_energy_over_this_in_hse06_ev": -0.1, "unpaired_electrons": 1, "carriers": "some trapped elsewhere in the film"}, {"uncorrected_energy_over_this_in_hse06_ev": 0.0, "unpaired_electrons": 3, "carriers": "some trapped elsewhere in the film"}, {"uncorrected_energy_over_this_in_hse06_ev": 0.42, "unpaired_electrons": 3}], "unpaired_electrons_tried_in_either_method": [1, 3], "starts": {"HSE06": 9, "r²SCAN": 47}, "largest_force_ev_per_angstrom": 0.037, "relaxed_positions_of_atoms_that_moved_over_0.15_angstrom": {"O1": [4.2, 10.71, 6.12], "O3": [7.38, 6.62, 5.57], "O4": [7.53, 3.33, 9.76], "O5": [7.74, 11.65, 3.04], "O6": [7.67, 4.95, 7.54], "O7": [0.57, 8.02, 2.37], "O8": [5.84, 0.8, 9.71], "O9": [1.7, 5.73, 6.19], "O10": [5.53, 9.94, 1.52], "O11": [1.56, 10.65, 7.57], "O12": [8.82, 8.97, 3.21], "O13": [4.21, 3.29, 1.77], "O14": [6.19, 6.89, 1.4], "O16": [2.26, 7.92, 4.49], "O17": [1.52, 10.12, -0.25], "O20": [3.55, 1.58, 8.0], "O21": [8.35, 1.11, 8.21], "O25": [9.41, 7.83, 9.23], "O26": [6.91, 8.97, 8.01], "O27": [6.62, 1.25, 5.78], "O29": [10.72, 1.93, 9.28], "O30": [1.34, 4.08, 8.94], "O32": [2.73, 9.75, 2.3], "O33": [6.67, 3.94, 4.75], "O34": [11.03, 11.28, 10.41], "O35": [10.11, 10.57, 7.92], "O36": [3.29, 6.96, 1.93], "O37": [9.81, 2.49, 4.44], "O40": [9.67, 6.99, 1.6], "O41": [8.02, 1.37, 11.76], "O42": [7.26, 8.62, 10.72], "O43": [8.3, 10.93, 9.92], "O46": [4.67, 5.99, 5.09], "O48": [0.1, 8.32, 6.54], "O49": [5.69, 3.49, 7.08], "O50": [1.13, 10.67, 4.72], "O51": [0.94, 2.33, 6.74], "O52": [9.89, 10.97, 5.17], "O56": [6.98, 10.07, 5.21], "O58": [4.87, 8.11, 3.55], "O59": [6.41, 5.8, 10.2], "O60": [2.63, 4.92, 3.48], "O61": [5.33, 5.96, 7.7], "Sr63": [5.21, 10.94, 3.76], "Sr65": [11.22, 0.74, 3.5], "Sr66": [7.82, 6.44, 3.21], "Sr68": [1.53, 0.7, 9.16], "Sr70": [9.42, 6.56, 7.06], "Sr71": [0.62, 4.08, 4.9], "Sr72": [6.64, 2.24, 2.17], "Sr73": [8.5, 2.78, 6.52], "Sr75": [5.19, 7.83, 9.39], "Sr76": [6.36, 11.36, 7.51], "Sr77": [7.73, 10.54, 0.74], "Sr78": [8.53, 6.53, 11.23], "Sr79": [11.57, 8.87, 9.73], "Sr80": [4.24, 10.81, 11.32], "Sr81": [1.89, 2.55, 0.83], "Sr83": [10.06, 2.85, 11.66], "Ti84": [7.59, 1.51, 9.96], "Ti85": [1.61, 7.3, 6.89], "Ti87": [3.45, 3.15, 3.46], "Ti89": [9.76, 0.14, 9.08], "Ti90": [8.13, 9.14, 9.31], "Ti91": [11.49, 3.25, 8.21], "Ti92": [1.46, 9.35, 3.41], "Ti93": [11.23, 10.24, 6.41], "Ti95": [6.38, 4.59, 8.9], "Ti96": [5.58, 2.6, 5.41], "Ti97": [8.39, 10.49, 4.24], "Ti100": [3.46, 6.68, 3.86], "Ti104": [6.28, 5.31, 6.17]}}, {"charge": "−2", "unpaired_electrons": 2, "carriers": "some trapped elsewhere in the film", "lowest_of_the_charges_tried_at_fermi_levels": "unknown, as one charge has no reliable energy", "formation_energy_in_hse06_ev": 13.43, "formation_energy_in_r2scan_ev": 12.39, "correction_included_in_hse06_ev": 0.31, "O_atoms_that_moved_over_1.2_angstrom_and_may_have_moved_the_defect": 1, "atoms_with_most_spin": [{"atom": "Ti93", "spin": 0.86, "from_where_the_vacancy_was_made_angstrom": 7.9, "bonds": "O at 1.89, O at 1.97, O at 2.02, O at 2.02, O at 2.13 Å"}, {"atom": "Ti98", "spin": 0.84, "from_where_the_vacancy_was_made_angstrom": 5.8, "bonds": "O at 1.83, O at 2.04, O at 2.12, O at 2.17, O at 2.20, O at 2.22 Å"}], "other_minima": [{"uncorrected_energy_over_this_in_hse06_ev": 0.32, "unpaired_electrons": 4}, {"uncorrected_energy_over_this_in_hse06_ev": 0.45, "unpaired_electrons": 4}, {"uncorrected_energy_over_this_in_hse06_ev": 0.46, "unpaired_electrons": 4}, {"uncorrected_energy_over_this_in_hse06_ev": 0.46, "unpaired_electrons": 2}, {"uncorrected_energy_over_this_in_hse06_ev": 0.6, "unpaired_electrons": 4}, {"uncorrected_energy_over_this_in_hse06_ev": 1.22, "unpaired_electrons": 0}], "unpaired_electrons_tried_in_either_method": [0, 2, 4], "starts": {"HSE06": 10, "r²SCAN": 61}, "largest_force_ev_per_angstrom": 0.017, "relaxed_positions_of_atoms_that_moved_over_0.15_angstrom": {"O2": [10.54, 4.22, 7.15], "O3": [7.5, 6.56, 5.66], "O4": [7.85, 3.61, 10.18], "O5": [7.78, 11.57, 3.01], "O6": [7.75, 4.86, 7.75], "O8": [5.84, 0.64, 9.93], "O9": [1.81, 5.86, 5.79], "O10": [5.5, 9.99, 1.36], "O12": [8.94, 8.87, 3.3], "O13": [4.26, 3.26, 1.81], "O15": [4.14, 10.13, 8.95], "O16": [2.14, 8.12, 4.54], "O17": [1.45, 9.98, -0.26], "O19": [4.1, 8.22, 11.57], "O20": [3.77, 1.43, 7.97], "O21": [8.28, 1.26, 8.57], "O22": [2.04, 2.01, 3.37], "O24": [8.26, 3.94, 2.05], "O25": [9.39, 7.68, 9.16], "O26": [6.8, 8.87, 8.02], "O27": [6.64, 1.27, 5.93], "O28": [1.26, 7.27, 11.08], "O32": [2.76, 9.76, 2.21], "O33": [6.77, 3.89, 4.91], "O34": [11.11, 11.23, 10.3], "O35": [10.47, 11.45, 7.61], "O36": [3.36, 7.06, 2.2], "O37": [9.85, 2.48, 4.47], "O40": [9.62, 7.0, 1.53], "O41": [7.99, 1.34, 11.74], "O42": [7.22, 8.5, 10.74], "O43": [8.57, 10.65, 9.62], "O45": [4.48, 3.83, 9.58], "O46": [4.49, 6.13, 4.73], "O47": [1.14, 6.8, 8.34], "O48": [0.0, 8.47, 6.45], "O49": [5.69, 3.51, 7.2], "O50": [1.26, 10.83, 4.58], "O51": [1.08, 2.31, 6.81], "O52": [10.02, 10.95, 5.06], "O55": [11.39, 10.33, 2.43], "O56": [7.17, 10.12, 5.35], "O57": [4.89, 1.69, 3.88], "O58": [5.51, 8.48, 3.52], "O59": [6.18, 5.7, 10.3], "O60": [2.38, 4.75, 3.32], "Sr63": [5.4, 10.91, 3.76], "Sr65": [11.24, 0.73, 3.42], "Sr66": [7.76, 6.55, 3.26], "Sr67": [4.26, 5.32, 0.48], "Sr68": [1.61, 0.7, 9.04], "Sr69": [3.39, 4.45, 7.4], "Sr70": [9.54, 6.46, 7.06], "Sr71": [0.61, 3.94, 4.87], "Sr72": [6.63, 2.21, 2.2], "Sr73": [8.61, 2.62, 6.55], "Sr74": [2.75, 0.88, 5.66], "Sr75": [5.11, 7.72, 9.38], "Sr76": [6.35, 11.33, 7.65], "Sr77": [7.66, 10.54, 0.57], "Sr78": [8.36, 6.29, 11.24], "Sr79": [11.52, 8.74, 9.82], "Sr80": [4.18, 10.81, 11.31], "Sr82": [0.31, 5.72, 1.58], "Sr83": [9.99, 2.9, 11.62], "Ti84": [7.34, 1.8, 10.07], "Ti85": [1.57, 7.39, 6.68], "Ti86": [4.52, 1.97, 9.51], "Ti87": [3.47, 3.07, 3.46], "Ti89": [9.85, 0.2, 9.05], "Ti91": [11.57, 3.25, 8.23], "Ti92": [1.48, 9.43, 3.35], "Ti93": [11.45, 10.3, 6.33], "Ti95": [6.36, 4.28, 9.18], "Ti96": [5.61, 2.63, 5.53], "Ti97": [8.49, 10.45, 4.26], "Ti99": [5.05, 8.21, 1.84], "Ti100": [3.0, 6.43, 3.98], "Ti104": [6.53, 5.24, 6.46]}}]}